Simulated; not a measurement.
{"formula": "InBr3", "space_group": "R-3", "property": "point defect", "of": {"defect": "Se on Br's site"}, "method": {"name": "HSE06 supercell at one k-point, with the atoms held where r²SCAN+rVV10 left them after a search in PBEsol, and corrected for its size", "program": "VASP 6.6.1, with our DFT code for the band gap and the permittivities, and pydefect 0.10.1 for the correction"}, "notes": ["Charges from +3 to −1 were calculated, in a supercell of 48 atoms whose images lie 12.0 Å apart. There, at one mean-value k-point, away from Γ, VASP relaxed 18 defect structures with PBEsol, and then, with r²SCAN+rVV10, the best at each charge that the defect held. A relaxation stops, often at its first step in the second functional, once it is predicted to gain under 4 meV more in the first or 8 meV in the second, and that gain is counted. One that runs out of steps may have up to 50 meV left. The size correction (after Kumagai and Oba) uses a static permittivity of 4.3 to 8.5 by axis.", "The remaining notes are on the crystal's structure and ground state.", "The gap of a halide in r²SCAN+rVV10 is typically 25 to 35% too narrow, by our tests."], "caution": "Some of these results are doubtful; see the notes after them.", "values": {"host_band_gap_eV": 3.81, "stable_charges": [3, 1, 0, -1], "transition_levels": [{"charges": "+3/+1", "above_valence_band_eV": 0.67, "below_conduction_band_eV": 3.14}, {"charges": "+1/0", "above_valence_band_eV": 1.46, "below_conduction_band_eV": 2.34}, {"charges": "0/-1", "above_valence_band_eV": 2.07, "below_conduction_band_eV": 1.73}]}, "structure": {"cell": {"a": 6.721, "c": 18.9}, "sites": [["In", "6c", 0, 0, 0.1662], ["Br", "18f", 0.0011, 0.3467, 0.418]], "relaxed_in": "r²SCAN+rVV10", "starting_structure": "a calculated one from the Open Quantum Materials Database"}, "ground_state": {"method": "r²SCAN+rVV10", "program": "our DFT code", "energy_above_hull_meV_per_atom": 0, "magnetic_order": "none"}, "notes_on_the_results": {"notes": ["VASP then ran HSE06 on five of the defect's structures and on the perfect cell, with the atoms held. Those are the states that were stable in r²SCAN or might become so, and the hybrid hasn't tested any other charge. The valence-band top is the perfect cell's highest level, moved by r²SCAN's step from its k-point to the true top, and the gap of 3.8 eV is HSE06's by our DFT code.", "As the Fermi level rises through the gap, the defect's charge goes from +3 to +1, then 0, then −1. (+3/+1) lies 0.67 eV above the valence-band top and 3.14 eV below the conduction-band bottom. It takes more than one electron at once (negative U), and there the charge +2 lies 0.33 eV higher. (+1/0) lies 1.46 eV above the valence-band top and 2.34 eV below the conduction-band bottom. (0/−1) lies 2.07 eV above the valence-band top and 1.73 eV below the conduction-band bottom.", "Counting from the valence-band top, the study from r²SCAN+rVV10's energies, in the same gap, has (+3/+1) at 0.61 eV; (+1/0) at 1.21 eV; (0/−1) at 2.06 eV.", "At a charge of −1, it has 2 In at 2.54 Å, where Br had 2 In at 2.69 Å. At a charge of 0, with one unpaired electron and 83% of the atoms' spin on one Se, it has 2 In at 2.68 Å, where Br had 2 In at 2.69 Å. At a charge of +1, it has 1 Br at 2.38 Å and 2 In at 2.65 to 2.81 Å, where Br had 2 In at 2.69 Å, and lies 0.8 Å off the site, and one Br atom has moved 0.9 Å towards the defect's site. At a charge of +3, it has 4 Br at 2.56 to 2.70 Å, where Br had 2 In at 2.69 Å (of which 2 In are now 4.06 Å away), and lies 2.5 Å off the site.", "At a charge of +3 it has moved so far that it is really an interstitial beside a vacancy. Only the nearest neighbours are listed, so longer bonds may be left out.", "In the study in r²SCAN, the last hole at a charge of +3 is bound hardly more deeply, if at all, than one that traps itself in the perfect crystal, which gains 0.57 eV with its self-interaction avoided. So it may belong or pass to the host, and that charge may not be stable. HSE06 often makes so wide a gap too narrow, by a few tenths of an eV or, in the widest, by over 2 eV, so levels may lie further from one edge or both than is given, and one just inside the true gap may be missed."], "on_the_method": {"known_error": "Only two deep acceptors' levels were checked, which were 0.06 and 0.13 eV deeper than measured."}}, "run_times": {"this_property": ["Our DFT code, r²SCAN single point, 2 runs (8 atoms): 6 s (50 k-points) and 9 s (196 k-points) on 4 vCPUs (Intel Xeon).", "Our DFT code, r²SCAN single point with band energies, 4 runs (8 atoms): from 6 s (50 k-points, bands at 18 k-points) to 8 s (50 k-points, bands at 41 k-points) on 4 vCPUs (Intel Xeon), summing to 27 s.", "Our DFT code, HSE06 single point with band energies (8 atoms, 25 k-points, bands at 5 k-points): 52 s on 16 vCPUs (Intel Xeon).", "Our DFT code, r²SCAN DFPT Γ-point phonons, permittivity and Born charges with their ground state (8 atoms, 50 k-points, further k-points of its own for the field's response): 34 s on 16 vCPUs (Intel Xeon).", "pydefect, finite-size charge corrections, 23 runs: 2 to 3 s each on 4 vCPUs, summing to 52 s.", "Its runs, timed or not, include those on the perfect crystal, and the semilocal search for the defect's structures."]}}